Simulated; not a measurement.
{"formula": "Ca2Cu3O5", "space_group": "Immm", "property": "altermagnetism and spin splitting", "method": {"name": "r²SCAN+U (U = 3 eV on Cu)", "program": "dft", "known_error": "Its classing of a given order agreed with a second analysis for all 137 antiferromagnets in our tests, so it is as sure as the calculated order and structure."}, "notes": ["The remaining notes are on the crystal's structure and ground state.", "In our tests on ten oxides and oxychlorides of divalent Cu, the gap in r²SCAN with a U missed measured ones by 0.4 eV on average, and was from 1.0 too narrow to 0.4 too wide.", "r²SCAN+U can choose the wrong magnetic order, or give one to a crystal that really has none."], "caution": "The crystal's structure or ground state is in some doubt; see the notes after the results.", "values": {"is_altermagnet": false, "largest_spin_moment_within_a_sphere_μB": 0.62}, "structure": {"cell": {"a": 3.151, "b": 3.86, "c": 18.509}, "sites": [["Ca", "4i", 0, 0, 0.3966], ["Cu", "2a", 0, 0, 0], ["Cu", "4i", 0, 0, 0.2094], ["O", "2d", 0.5, 0, 0.5], ["O", "4i", 0, 0, 0.1035], ["O", "4j", 0.5, 0, 0.2902]], "relaxed_in": "r²SCAN+U (U = 3 eV on Cu)", "starting_structure": "a calculated one from the Open Quantum Materials Database"}, "ground_state": {"method": "r²SCAN+U", "program": "dft", "energy_above_hull_meV_per_atom": 52, "magnetic_order": "antiferromagnetic"}, "notes_on_the_results": {"notes": ["In the calculated order, spins are opposed in half of the Cu2–Cu2 pairs at 2.91 Å and in all of the Cu1–Cu1 pairs at 3.15 Å. An element's sites are numbered as they come in the structure. The real crystal's pattern can be another.", "It isn't an altermagnet, since a translation takes one spin's atoms to the other's, which makes the two spins' bands the same at every k-point. None of the orders that were searched is one.", "The remaining notes are on the crystal's structure and ground state.", "Another structure of this formula, one built by analogy in space group Cmmm, lies 22 meV per atom below the crystal."]}}